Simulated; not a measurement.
{"subject": "Segregation of Zr in place of Al to the Σ5 (310)[001] symmetric tilt boundary of CuAl2 (θ phase)", "series": ["Guests in place of Al at the Σ5 (310)[001] symmetric tilt boundary of CuAl2 (θ phase), in which the guest changes", "Zr in place of Al at the grain boundaries of CuAl2 (θ phase), in which the boundary changes"], "method": "Plane-wave PAW r²SCAN, at a cutoff of 450 eV, with no spin–orbit coupling, zero-point energy or entropy. The periodic cell has 168 sites and one guest for every 0.91 nm² of the boundary, 9.6 Å from its images. Its size is fixed, and its second boundary, whose atoms are held, is 13.4 Å away. The learned potential PET-MAD proposed forms at the boundary from 66 starts. r²SCAN relaxed 7 of those forms, mostly the likeliest to be lowest. The perfect crystal, in a cell of 96 sites, was searched likewise. Throughout, the perfect crystal included, the guest replaces one Al atom. It may prefer another sort of site, which isn't compared here. A guest beside a vacancy wasn't tried, and a large one may lie lower there. Relaxations ran to 0.015 eV/Å, looser than the program's default, on 4 k-points with a Gaussian smearing of 0.25 eV. Each energy is a single point on 23 k-points, at a smearing of 0.15 eV, with a search for lower electronic states, extrapolated to no smearing. In those the program solves a few k-points and interpolates to the rest, which isn't its default, and the search's trials take a coarser mesh. The other cells' meshes are about as dense. The other methods are such single points on r²SCAN's lowest structures, scaled to their own volume of CuAl2: PBEsol (360 eV, lengths × 1.0011) and RPBE (360 eV, lengths × 1.0199). Neighbours are an element's atoms up to 1.25 times as far as its nearest. A Bader charge is left out where the program warned that the basins are ill-defined. A segregation energy is a form's energy less that of the guest's lowest form in the perfect crystal, so a negative one means that the boundary binds it. Whether the guest would dissolve or precipitate isn't tested.", "known_errors": "In our tests on 6 cases in conducting compounds, twice the area moved the lowest segregation energy by 0.03 eV on average (3% of the mean size, and at most 0.05 eV), and the change in the work of separation by 0.02 eV on average (2% of the mean size, and at most 0.03 eV). Harder searches on other potentials found a form over 0.05 eV lower, in the bulk or at the boundary, in 1 of 20 random cases, and on the faces in 1 of 20. The wider cells were of NiAl, RuAl and TiN, the searches were in those, ZrN and TaN, and neither had a silicide or an antisite.", "lab_check": "Too few measurements could be compared to pass or fail our segregation energies in conducting compounds. Against the only one, a loosely measured free energy in NiAl, r²SCAN bound the guest too strongly, by 438% of the measured size.", "clean_boundary": {"method": "r²SCAN", "crystal": "θ phase", "sigma": 5, "disorientation_deg": 36.87, "energy_J_m2": 0.273, "excess_volume_A": 0.07, "work_of_separation_J_m2": 2.49, "roomiest_hole_radius_A": 1.96, "roomiest_hole_radius_in_the_bulk_A": 1.85, "repeat_in_coincidence_cells": 1, "found_by": "A search of 829 trials on interatomic potentials, ranked by the learned PET-MAD, varied the grains' slide, the boundary's number of atoms and its repeat, at the crystal's composition. r²SCAN relaxed the lowest candidates, and this is the lowest of those that ended soundly, or the simplest that ties with it."}, "in_the_perfect_crystal": [{"form": "in place of Al", "r²SCAN": {"site_without_the_guest": {"neighbours": "4 Cu at a mean 2.56 Å and 11 Al at a mean 3.04 Å", "Voronoi_volume_A3": 15.6}, "guest_off_that_site_A": 0.68, "guest_to_neighbours_A": {"Al": [2.79, 2.91, 2.91, 2.91, 2.91, 3.04, 3.04, 3.14, 3.14], "Cu": [2.86, 2.87, 2.87, 2.87]}, "guest_Voronoi_volume_A3": 17.8, "largest_move_of_the_host_A": 0.77, "guest_Bader_charge_e": 1.21}}], "at_the_boundary": [{"form": "in place of Al, on the plane (the roomiest site)", "such_places_per_nm2": 2.2, "r²SCAN": {"site_without_the_guest": {"neighbours": "7 Al at a mean 2.88 Å and 4 Cu at a mean 2.83 Å", "Voronoi_volume_A3": 17.2}, "guest_to_neighbours_A": {"Al": [2.82, 2.84, 2.92, 2.92, 2.96, 2.97, 3.09, 3.26, 3.26, 3.29, 3.29], "Cu": [2.96, 2.96, 2.96, 2.96]}, "guest_Voronoi_volume_A3": 18.3, "largest_move_of_the_host_A": 0.22, "guest_Bader_charge_e": 1.17, "segregation_energy_eV": -0.62}}, {"form": "in place of Al, 1.3 Å from the plane", "such_places_per_nm2": 4.39, "r²SCAN": {"site_without_the_guest": {"neighbours": "4 Cu at a mean 2.59 Å and 11 Al at a mean 3.04 Å", "Voronoi_volume_A3": 15.9}, "guest_off_that_site_A": 0.88, "guest_to_neighbours_A": {"Al": [2.73, 2.87, 2.88, 2.89, 2.89, 2.96, 3.09, 3.25, 3.26], "Cu": [2.91, 2.91, 3.1, 3.12, 3.47, 3.49]}, "guest_Voronoi_volume_A3": 18.5, "largest_move_of_the_host_A": 1.03, "segregation_energy_eV": -0.28}}, {"form": "in place of Al, on the plane", "such_places_per_nm2": 2.2, "r²SCAN": {"site_without_the_guest": {"neighbours": "2 Cu at a mean 2.54 Å and 11 Al at a mean 2.90 Å", "Voronoi_volume_A3": 15.5}, "guest_off_that_site_A": 0.36, "guest_to_neighbours_A": {"Cu": [2.8, 2.81], "Al": [2.82, 2.86, 2.9, 2.9, 2.96, 2.96, 2.97, 2.97, 3.06, 3.07, 3.21]}, "guest_Voronoi_volume_A3": 17.5, "largest_move_of_the_host_A": 0.53, "guest_Bader_charge_e": 0.96, "segregation_energy_eV": 0.05}}, {"form": "in place of Al, 2.2 Å from the plane", "such_places_per_nm2": 4.39, "r²SCAN": {"site_without_the_guest": {"neighbours": "4 Cu at a mean 2.56 Å and 10 Al at a mean 3.02 Å", "Voronoi_volume_A3": 15.7}, "guest_off_that_site_A": 0.36, "guest_to_neighbours_A": {"Cu": [2.76, 2.76, 2.78, 2.79], "Al": [2.83, 2.97, 2.97, 2.98, 2.99, 3.04, 3.05, 3.14, 3.17, 3.33]}, "guest_Voronoi_volume_A3": 17.5, "largest_move_of_the_host_A": 0.47, "guest_Bader_charge_e": 1.22, "segregation_energy_eV": 0.08}}, {"form": "in place of Al, 1.6 Å from the plane", "such_places_per_nm2": 4.39, "r²SCAN": {"site_without_the_guest": {"neighbours": "4 Cu at a mean 2.53 Å and 11 Al at a mean 3.10 Å", "Voronoi_volume_A3": 16.0}, "guest_off_that_site_A": 0.55, "guest_to_neighbours_A": {"Cu": [2.8, 2.8, 2.81, 2.81], "Al": [2.82, 2.93, 2.93, 2.93, 2.93, 3.07, 3.12, 3.16, 3.33, 3.34]}, "guest_Voronoi_volume_A3": 17.7, "largest_move_of_the_host_A": 0.62, "guest_Bader_charge_e": 1.24, "segregation_energy_eV": 0.12}}, {"form": "in place of Al, on the plane", "such_places_per_nm2": 2.2, "r²SCAN": {"site_without_the_guest": {"neighbours": "6 Cu at a mean 2.66 Å and 11 Al at a mean 3.20 Å", "Voronoi_volume_A3": 16.2}, "guest_to_neighbours_A": {"Cu": [2.73, 2.74, 2.79, 2.79, 2.8, 2.8], "Al": [2.97, 2.99, 3.0, 3.0, 3.01, 3.01, 3.01, 3.39, 3.39, 3.48, 3.48]}, "guest_Voronoi_volume_A3": 16.9, "largest_move_of_the_host_A": 0.21, "guest_Bader_charge_e": 1.39, "segregation_energy_eV": 0.23}}, {"form": "in place of Al, on the plane (the tightest site)", "such_places_per_nm2": 2.2, "r²SCAN": {"site_without_the_guest": {"neighbours": "4 Cu at a mean 2.38 Å and 9 Al at a mean 2.93 Å", "Voronoi_volume_A3": 13.7}, "guest_to_neighbours_A": {"Cu": [2.59, 2.59, 2.6, 2.6], "Al": [2.84, 2.84, 2.85, 2.85, 2.87, 3.05, 3.06, 3.25, 3.25]}, "guest_Voronoi_volume_A3": 15.7, "largest_move_of_the_host_A": 0.31, "guest_Bader_charge_e": 1.11, "segregation_energy_eV": 1.29}}], "lowest_form": {"segregation_energy_eV": {"r²SCAN": -0.62, "PBEsol": -0.62, "RPBE": -0.5}, "agreement": "The methods agree on the sign. In r²SCAN, PBEsol and RPBE the boundary binds the guest. They span 0.12 eV, or 19% of the largest."}, "cohesion": {"method": "The cell is parted at a cut whose work is within 3% of the least that was found for the clean boundary, by 13 Å of vacuum, with a dipole correction, and relaxed. The change in the work of separation is the guest's energy on the faces less that in its lowest form at the boundary (Rice and Wang's measure), so a positive one strengthens it and a negative one embrittles it. This is ideal brittle parting, with no plasticity, and it matters only as far as the guest gathers there. r²SCAN relaxed 3 of the potential's forms on the faces.", "lab_check": "Too few measurements could be compared to pass or fail our changes to cohesion in conducting compounds. r²SCAN had the right sign for 0 of 2 guests that mechanical tests find to strengthen NiAl's boundaries, or for 2 of 2 with the guest left where the cut finds it. No other compound was checked.", "with_the_guest_in_its_lowest_form_on_or_just_under_either_face": {"form": "in place of Al, 1.3 Å beneath the outermost plane of a face that ends in Al and Cu, though open to the vacuum", "r²SCAN": {"site_without_the_guest": {"neighbours": "4 Cu at a mean 2.55 Å and 10 Al at a mean 3.01 Å", "Voronoi_volume_A3": 15.7}, "guest_off_that_site_A": 1.18, "guest_to_neighbours_A": {"Al": [2.87, 2.89, 2.97, 2.98, 2.98, 3.14, 3.21, 3.42, 3.45], "Cu": [2.95, 2.95, 3.04, 3.04, 3.32, 3.32]}, "largest_move_of_the_host_A": 2.43, "change_in_work_function_eV": -0.08, "segregation_energy_eV": -0.49}, "change_in_work_of_separation_eV_per_guest": {"r²SCAN": 0.14, "PBEsol": 0.3, "RPBE": 0.24}, "at_this_coverage": {"r²SCAN": {"J_m2": 0.02, "percent_of_the_clean_work": 1.0}}, "agreement": "The methods agree on the sign. In r²SCAN, PBEsol and RPBE it raises the work of separation of the boundary. They span 0.16 eV, or 53% of the largest."}, "with_the_guest_left_where_that_cut_finds_it": {"form": "in place of Al, 0.4 Å beneath the outermost plane of a face that ends in Al and Cu, though open to the vacuum", "r²SCAN": {"site_without_the_guest": {"neighbours": "2 Cu at a mean 2.57 Å and 8 Al at a mean 2.93 Å"}, "guest_to_neighbours_A": {"Al": [2.8, 2.8, 2.8, 3.0, 3.0, 3.12, 3.12, 3.16, 3.36], "Cu": [2.82, 2.82]}, "largest_move_of_the_host_A": 0.38, "guest_Bader_charge_e": 1.01, "change_in_work_function_eV": -0.02, "segregation_energy_eV": 0.11}, "change_in_work_of_separation_eV_per_guest": {"r²SCAN": 0.74, "PBEsol": 0.63, "RPBE": 0.67}, "at_this_coverage": {"r²SCAN": {"J_m2": 0.13, "percent_of_the_clean_work": 5.2}}, "agreement": "The methods agree on the sign. In r²SCAN, PBEsol and RPBE it raises the work of this parting, which isn't the easiest. They span 0.11 eV, or 15% of the largest."}}, "structure": {"about": "The lowest form at the boundary, relaxed in r²SCAN, in Å, from the guest outwards. The boundary is normal to z.", "cell": [[9.599, 0.0, 0.0], [-2.4, 9.489, 0.0], [0.0, 0.0, 26.702]], "atoms": "Zr 0.00 0.00 0.00; Al -2.44 1.41 0.00; Al 2.40 1.51 0.00; Al -0.01 -2.45 -1.59; Al -0.02 -2.45 1.58; Cu 1.16 1.82 2.02; Cu 1.16 1.82 -2.02; Cu -1.20 1.82 2.01; Cu -1.20 1.81 -2.01; Al 2.32 -1.85 0.00; Al -2.36 -1.82 0.00; Al -0.02 3.09 0.00; Al 2.35 -0.39 2.21; Al 2.35 -0.39 -2.21; Al -2.38 -0.40 -2.24; Al -2.38 -0.40 2.24; Al -0.02 0.21 3.57; Al -0.01 0.20 -3.58; Cu -1.24 -4.10 0.00; Cu 1.20 -4.13 0.00; Cu 1.19 -2.04 3.81; Cu 1.19 -2.04 -3.82; Cu -1.22 -2.05 3.81; Cu -1.21 -2.05 -3.82; Cu 3.61 1.82 2.02; Cu 3.62 1.81 -2.02; Cu -3.65 1.80 -2.01; Cu -3.65 1.80 2.01; Al -4.84 0.23 0.00; Al -0.02 3.42 3.55; Al -0.02 3.42 -3.55; Al 2.39 4.02 -1.67; Al 2.39 4.02 1.67; Al -2.42 3.99 -1.71; Al -2.43 3.99 1.70; Al 2.39 -3.72 2.27; Al 2.39 -3.72 -2.28; Al -2.43 -3.71 2.26; Al -2.43 -3.72 -2.27; Al 2.38 2.04 4.23; Al 2.38 2.04 -4.23; Al -2.41 2.04 4.22; Al -2.41 2.04 -4.23; Cu -3.62 -3.97 0.00; Cu 3.58 -4.01 0.00; Al 4.78 -2.22 1.49; Al 4.78 -2.22 -1.50; Cu 3.58 -2.00 3.76; Cu 3.59 -2.01 -3.76; Cu -3.62 -2.01 3.76; Cu -3.62 -2.02 -3.76; Al -4.83 3.14 -0.01; Al 2.39 -0.41 5.38; Al -2.40 -0.41 5.37; Al 2.39 -0.41 -5.38; Al -2.40 -0.41 -5.38; Al -0.01 -4.27 4.12; Al -0.01 -4.27 -4.12; Al -4.81 0.24 -3.61; Al -4.82 0.24 3.61; Al 0.00 1.44 5.98; Al 0.00 1.44 -5.99; Al 0.00 -1.78 6.06; Al 0.00 -1.78 -6.06; Al -4.81 3.42 3.55; Al -4.81 3.42 -3.55; Cu 1.19 3.70 5.75; Cu 1.19 3.70 -5.75; Cu -1.21 3.69 5.76; Cu -1.21 3.68 -5.76; Al 2.39 -3.55 5.47; Al 2.40 -3.56 -5.47; Al -2.42 -3.56 5.46; Al -2.42 -3.57 -5.47; Al 4.78 -4.24 4.11; Al 4.78 -4.25 -4.11; Cu -1.19 -0.13 7.60; Cu 1.20 -0.13 7.61; Cu -1.19 -0.14 -7.61; Cu 1.20 -0.13 -7.61; Cu 3.59 3.69 5.74; Cu 3.59 3.69 -5.75; Cu -3.61 3.68 5.76; Cu -3.61 3.68 -5.76; Al -4.80 1.44 6.00; Al -4.80 1.44 -6.01; Al 4.79 -1.75 6.03; Al 4.79 -1.76 -6.04; Al 2.40 2.12 7.35; Al 2.40 2.12 -7.36; Al -2.40 2.10 7.36; Al -2.40 2.10 -7.37; Al 0.00 -4.17 7.31; Cu -3.60 -0.14 7.61; Al 0.00 -4.17 -7.32; Cu -3.60 -0.14 -7.62; Cu 3.61 -0.13 7.61; Cu 3.61 -0.13 -7.62; Al -2.39 -2.38 7.88; Al 2.41 -2.36 7.89; Al -2.39 -2.38 -7.89; Al 2.41 -2.37 -7.89; Al 0.01 3.97 7.98; Al 0.01 3.97 -7.99; Al 0.01 1.53 9.13; Al 0.01 1.53 -9.14; Al 0.01 -1.66 9.26; Al 0.01 -1.66 -9.27; Al 4.80 -4.15 7.29; Al 4.80 -4.15 -7.30; Al -2.39 0.15 9.83; Al 2.41 0.15 9.83; Al -2.39 0.15 -9.83; Al 2.41 0.15 -9.83; Al -4.80 3.96 7.98; Al -4.80 3.97 -7.99; Cu -1.18 -3.89 9.56; Cu 1.21 -3.89 9.56; Cu 1.21 -3.89 -9.57; Cu -1.18 -3.89 -9.57; Al -4.78 1.53 9.14; Al -4.78 1.53 -9.14; Al -2.38 3.34 9.74; Al -2.38 3.34 -9.75; Al 2.42 3.34 9.74; Al 4.81 -1.66 9.27; Al 2.41 3.34 -9.74; Al 4.81 -1.66 -9.28; Cu -3.59 -3.89 9.56; Cu -3.59 -3.89 -9.57; Cu 3.62 -3.89 9.56; Cu 3.62 -3.89 -9.56; Cu -1.21 1.77 11.36; Cu 1.24 1.77 11.36; Cu -1.21 1.77 -11.37; Cu 1.24 1.77 -11.37; Al -2.38 -2.23 11.10; Al -2.38 -2.24 -11.11; Al 2.42 -2.24 11.10; Al 2.42 -2.24 -11.11; Al 0.02 -0.42 11.71; Al 0.02 -0.42 -11.71; Al 0.02 3.98 11.08; Al 0.02 3.98 -11.08; Cu -3.56 1.77 11.36; Cu -3.56 1.77 -11.37; Cu 3.59 1.77 11.36; Cu 3.59 1.77 -11.37; Al 0.02 -3.65 11.83; Al 0.02 -3.65 -11.84; Al 4.82 -0.42 11.71; Al 4.82 -0.42 -11.71; Al -4.79 3.98 11.08; Al -4.78 3.98 -11.08; Al 4.82 -3.65 11.83; Al 4.82 -3.65 -11.84; Cu -1.18 -1.91 13.35; Al 0.02 2.26 13.35; Cu 1.22 -1.91 13.35; Al -2.38 0.42 13.35; Al 2.42 0.42 13.35; Cu -3.58 -1.91 13.35; Cu 3.61 -1.91 13.35; Al -2.38 3.41 13.35; Al 2.42 3.41 13.35; Al -2.38 -4.16 13.35; Al 2.42 -4.16 13.35; Al -4.78 2.26 13.35"}, "run_times": ["relaxations with the learned potential PET-MAD, which propose the guest's sites, 3 runs (96 to 168 atoms): 84 to 251 s each on 16 vCPUs (AMD EPYC, Intel Xeon).", "r²SCAN relaxation, 22 runs (96 to 168 atoms): 84 to 1,776 s each on 8 vCPUs (AMD EPYC, AMD EPYC 9755, Intel Xeon).", "r²SCAN single point, with a search for lower electronic states, in the DFT code, 2 runs (96 atoms): 331 to 375 s each on 8 vCPUs (AMD EPYC).", "PBEsol stresses of the perfect crystal, for its lattice, in the DFT code (6 atoms): 51 s on 16 vCPUs (AMD EPYC).", "PBEsol single point, with a search for lower electronic states, in the DFT code, 2 runs (96 atoms): 137 to 158 s each on 8 vCPUs (AMD EPYC).", "RPBE stresses of the perfect crystal, for its lattice, in the DFT code (6 atoms): 49 s on 16 vCPUs (AMD EPYC).", "RPBE single point, with a search for lower electronic states, in the DFT code, 2 runs (96 atoms): 138 to 163 s each on 8 vCPUs (AMD EPYC).", "r²SCAN single point, with a search for lower electronic states, in the DFT code, 12 runs (168 atoms): 569 to 1,540 s each on 16 vCPUs (AMD EPYC, Intel Xeon).", "PBEsol single point, with a search for lower electronic states, in the DFT code, 5 runs (168 atoms): 178 to 643 s each on 16 vCPUs (AMD EPYC, AMD EPYC 9755, AMD EPYC 9R45).", "RPBE single point, with a search for lower electronic states, in the DFT code, 5 runs (168 atoms): 336 to 546 s each on 16 vCPUs (AMD EPYC, Intel Xeon, Intel Xeon 6975P-C)."]}